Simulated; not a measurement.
{"formula": "ZrNiGa", "space_group": "P-62m", "property": "plasma frequency and Fermi velocity", "method": {"name": "r²SCAN", "program": "The DFT code and BoltzTraP2 26.3.1", "known_error": "In our tests on 28 metals, its plasma frequencies missed the measured ones by 13% in the median and were mostly too high, most of all in the magnets Fe and FeSn, at 1.7 and 2.6 times the measured."}, "notes": ["BoltzTraP2 interpolated the bands from 336 irreducible k-points. The sums over the Fermi surface are at 300 K, without spin–orbit coupling. The plasma frequency is Drude's, unscreened. All electrons are taken to have one mean free path λ, which isn't calculated. Correlations that make electrons heavier are left out."], "caution": "Some of these results are doubtful; see the notes after them.", "values": {"plasma_frequency_eV": 2.86, "rms_fermi_velocity_1e5_m_per_s": 4.15, "resistivity_times_mean_free_path_1e-16_ohm_m2": 25.2, "lowest_plasma_frequency_eV": 0.89, "highest_plasma_frequency_eV": 4.8, "resistivity_times_mean_free_path_along_best_axis_1e-16_ohm_m2": 9.07, "resistivity_times_mean_free_path_along_worst_axis_1e-16_ohm_m2": 229}, "structure": {"cell": {"a": 6.851, "c": 3.442}, "sites": [["Zr", "3f", 0.4032, 0, 0], ["Ni", "1a", 0, 0, 0], ["Ni", "2d", "1/3", "2/3", 0.5], ["Ga", "3g", 0.7416, 0, 0.5]], "relaxed_in": "r²SCAN", "starting_structure": "a calculated one from the Materials Project"}, "ground_state": {"method": "r²SCAN", "program": "dft", "energy_above_hull_meV_per_atom": 0, "magnetic_order": "none"}, "notes_on_the_results": {"notes": ["The plasma frequency is 0.89 eV in the ab plane and 4.80 along c, with a root mean square of 2.86.", "The resistivity times λ is 229 × 10⁻¹⁶ Ω m² in the ab plane and 9.07 along c, with a harmonic mean of 25.2.", "Its free electrons move almost only along one direction. Such a metal often opens a gap by a Peierls distortion, which needs a larger cell or less symmetry than the relaxation allows."]}, "run_times": {"this_property": ["r²SCAN single point with band energies, 2 runs (9 atoms, 432 k-points): 29 s (bands at 64 k-points) and 84 s (bands at 140 k-points) on 4 vCPUs (AMD EPYC).", "r²SCAN single point with band energies, 3 runs (9 atoms, 432 k-points): from 14 s (bands at 320 k-points) to 37 s (bands at 336 k-points) on 16 vCPUs, summing to 82 s.", "BoltzTraP2, band interpolation and Boltzmann transport, 3 runs (9 atoms, 5 bands): from 3 s (64 irreducible k-points) to 3 s (336 irreducible k-points) on 4 vCPUs (Intel Xeon), summing to 9 s.", "Together these used 30 vCPU-minutes."]}}